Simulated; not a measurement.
{"formula": "PbNiO3", "space_group": "R3c", "property": "relaxed structure and formation energy", "method": {"name": "r²SCAN+U (U = 2.4 eV on Ni)", "program": "dft", "known_error": "On oxides and halides with a U in our tests, it missed measured formation enthalpies by 0.03 eV per atom and volumes by 1% on average. Its competing phases and elements may have used any of our builds. Put on one zero, their energies agreed within 0.13 meV per atom in nine of ten, but about one magnetic run in fifty ended in another state."}, "notes": ["A learned potential took the relaxation's first steps, and DFT finished it. No distortion of lower symmetry was looked for, except any that an order of spins or orbitals brings, so the crystal may be unstable against one.", "The values with spin–orbit coupling rest on a further run, with no atom moved and the spins started along c. All the others leave it out. In our tests on four compounds of Pb, formation energies lay 0.12 eV per atom below measured enthalpies on average without the coupling, and 0.03 below with it.", "The hull is built from a list of measured and predicted phases of these elements, in the same method. Most of those were relaxed by a learned potential and then loosely by DFT, which in a few left the potential's cell as it was.", "The energies of the metals with a U, and of O₂, F₂ and Cl₂, each have a shift that is fitted to measured formation enthalpies.", "The formation energy is relative to fcc Pb, Ni's fitted energy and O₂'s fitted energy.", "Our list of phases has no other structure of this formula, so none was compared.", "The relaxed crystal is itself among the listed phases, one from the Materials Project.", "In our tests on oxides of divalent Mn or Ni, the gap in r²SCAN with a U was mostly too narrow, by up to 1.8 eV.", "r²SCAN+U can choose the wrong magnetic order, or give one to a crystal that really has none."], "caution": "Some of these results are doubtful; see the notes after them.", "structure": {"cell": {"a": 5.381, "c": 14.159}, "sites": [["Pb", "6a", 0, 0, 0], ["Ni", "6a", 0, 0, 0.2123], ["O", "18b", 0.0507, 0.356, 0.2818]], "relaxed_in": "r²SCAN+U (U = 2.4 eV on Ni)", "before_relaxation": {"source": "a calculated one from the Materials Project", "space_group": "R3c", "cell": {"a": 5.392, "c": 14.017}, "sites": [["Pb", "6a", 0, 0, 0], ["Ni", "6a", 0, 0, 0.2157], ["O", "18b", 0.0545, 0.3547, 0.2843]]}}, "values": {"formation_energy_eV_per_atom": -1.15, "energy_above_hull_meV_per_atom": 0, "band_gap_eV": 0.34, "gap_is_direct": false, "least_direct_gap_eV": 0.52, "density_g_per_cm3": 8.81, "volume_Å3_per_atom": 11.84, "magnetic_order": "antiferromagnetic", "kind_of_order_is_decided_in_this_method": true, "net_moment_μB_per_formula_unit": 0.0, "formation_energy_with_spin_orbit_eV_per_atom": -1.1, "band_gap_with_spin_orbit_eV": 0.34, "dimensions_of_bonding": 3, "is_polar": true, "nearest_neighbours_Å": {"Ni–O": 2.05, "Pb–O": 2.14}, "neighbours": {"Pb": "6 O (3 at 2.14 and 3 at 2.29 Å) [PbO₆ octahedron, angles 75 to 109°]", "Ni": "6 O (3 at 2.05 and 3 at 2.11 Å) [NiO₆ octahedron, angles 82 to 99°]", "O": "2 Ni at 2.05 and 2.11 Å and 2 Pb at 2.14 and 2.29 Å"}, "shortest_distances_of_other_pairs_Å": {"Pb–Ni": 3.01, "Pb–Pb": 3.9, "Ni–Ni": 3.9}, "lowest_mixture_of_other_formulas": [{"formula": "PbO2", "space_group": "P4_2/mnm", "share_of_atoms": 0.6, "formation_energy_eV_per_atom": -1.063, "structure_is_from": "the Materials Project"}, {"formula": "NiO", "space_group": "Fm-3m", "share_of_atoms": 0.4, "formation_energy_eV_per_atom": -1.234, "structure_is_from": "the Materials Project"}], "energy_above_that_mixture_meV_per_atom": -19}, "notes_on_the_results": {"notes": ["Through its 6 O, Pb shares a face with 1 Ni, edges with 3 Ni, and corners with 6 Pb (Pb–O–Pb 124°) and 3 Ni. Through its 6 O, Ni shares a face with 1 Pb, edges with 3 Pb, and corners with 3 Pb and 6 Ni (Ni–O–Ni 139°).", "Occupations of the d shells' natural orbitals, out of 1 for each spin, with U = 2.4 eV on Ni: Ni, majority 1.00 × 2, 0.99 × 3 and minority 0.99 × 3, 0.15 × 2.", "The electrons with a U may settle in several states, and this is the lowest that a search found in this cell.", "The band gap is indirect, from the zone-boundary point k = (0.5, 0, 0.5) to Γ. The least direct gap lies at Γ. Here k is in the reciprocal axes of the conventional cell.", "Spin–orbit coupling changes the gap by at most a third, and on average narrows the direct gaps by under a third of the least one, so the bands are taken not to be inverted by it."]}, "run_times": {"relaxation_and_ground_state": ["r²SCAN+U single point, 9 runs (10 atoms): from 9 s (196 k-points, spin-polarised, light settings) to 35 s (7×7×7 k-mesh, spin-polarised) on 4 vCPUs, summing to 2.5 min.", "r²SCAN+U single point, 5 runs (spin-polarised): from 9 s (20 atoms, 100 k-points, light settings) to 20 s (10 atoms, 9×9×9 k-mesh) on 16 vCPUs, summing to 69 s.", "r²SCAN+U search for the lowest filling of the orbitals, 2 runs (10 atoms, 25 k-points, spin-polarised, light settings): 9 to 19 s each on 4 vCPUs (Intel Xeon).", "r²SCAN+U relaxation, 2 runs (10 atoms, spin-polarised): 9 s (196 k-points, 5 steps) and 13 s (7×7×7 k-mesh, 6 steps) on 16 vCPUs (AMD EPYC).", "r²SCAN+U single point with band energies, 2 runs (10 atoms, 7×7×7 k-mesh, spin-polarised): 8 s (bands at 12 k-points) and 15 s (bands at 175 k-points) on 16 vCPUs (AMD EPYC).", "r²SCAN+U single point with band energies (10 atoms, 100 k-points, bands at 10 k-points, spin-polarised): 15 s on 4 vCPUs (AMD EPYC).", "r²SCAN+U+SOC single point with band energies, 2 runs (10 atoms, 100 k-points): 10 s (bands at 10 k-points) and 20 s (with a search for the band edges over many further k-points) on 16 vCPUs.", "Together these used 51 vCPU-minutes."]}}